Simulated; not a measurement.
{"material": "amorphous Ga₀.₆Zn₀.₄O₁.₃ on Si", "family": "amorphous insulators on silicon, germanium and other cubic channels", "design": {"channel": "Si", "host": "Ga", "guest": "Zn", "share": 0.4, "nitrogen": 0}, "what": "one periodic stack of amorphous Ga₀.₆Zn₀.₄O₁.₃ and Si(001), with two interfaces", "formula": "Ga36Zn24O94Si88", "method": "A stack is periodic, with two abrupt interfaces on Si(001), and has no native oxide, interlayer, hydrogen or fixed charge. The insulator has just enough extra anions to take the electrons of the faces' cut bonds. The insulator was melted and quenched between the faces by the learned potential PET-MAD, with every mass set to 25 u, under restraints that keep the channel whole, its back bonds free of anions, the anions apart and the film unpolarised. Then r²SCAN relaxed it for up to about eight steps at one k-point, with the channel's inner planes held, and lined up the two sides by the potentials at their atoms. The insulator's edges are medians over 6 cells of the glass alone, which PET-MAD quenched and r²SCAN relaxed. They are from PBE0 with 1/ε∞ of exact exchange, in one snapshot of PET-MAD's zero-point and 300 K vibrations. The channel's edges are HSE06's at r²SCAN's lattice, with the valence edge raised as spin–orbit coupling raises r²SCAN's. The code is our DFT code, but for the channel's lattice and spin–orbit shift and the glass's ε∞, which are VASP's.", "check_against_measurements": {"summary": "This method failed its check, against internal photoemission from one group on 12 channels and photoemission from seven groups on silicon. Between channels, a change in the insulator's conduction edge over the channel's valence edge was 0.68 eV off (root mean square), where 0.5 was allowed and predicting no change gives 0.70. A change of insulator was 0.69 eV off for electrons, against 0.64, and 0.87 for holes, against 0.92. Without silica, both were about twice as far off as predicting no change. Against internal photoemission, the conduction edges of insulators other than silica lay 0.5 eV too low on silicon, on average, and 0.5 eV too high on germanium. Barriers for holes were 0.7 eV too high on average, and Al₂O₃'s and HfO₂'s on silicon 0.9 to 2.3 eV too high. Nine of the alloy channels weren't compared, SiGe among them. The channel's gap, which the barrier for electrons subtracts, is unchecked, as are the density, the permittivity and the bonds.", "properties": {}}, "caveats": ["The potential feels no long-range field, and it sets where the ions near the interface end up, and so the interface's dipole. Melting eight pairs again in r²SCAN moved their mean barriers by up to 0.7 eV, and the standard errors leave that out.", "A stack has a gap if r²SCAN gives it over 0.3 eV at its one k-point. The others are averaged in, and the mean is unsound if they are the majority.", "By our own rule, a cell is partly crystallised if its cations' strongest Bragg peak is over half a perfect crystal's. Glassy ones have 0.15 to 0.4 of it, and some lie between.", "The hybrid's gaps of these glasses can miss those of real films by about 2 eV either way. Silica's is 9.9 eV against a measured 8.9 (Afanas'ev and Stesmans, 2000)."], "this_stack": {"electron_barrier_ev": null, "hole_barrier_ev": null, "r2scan_gap_at_one_k_point_ev": 0.029}, "mean_of_all_stacks": {"electron_barrier_ev": null, "hole_barrier_ev": null, "percent_with_a_gap": 30.0}, "partly_crystallised": false, "strongest_bragg_peak_of_the_cations": 0.175, "mean_atom_of_the_channel_faces": {"bonds_to_insulator_anions": 2.188, "bonds_to_insulator_cations": 0.0, "bonds_along_the_face": 0.0, "share_with_under_four_bonds": 0.0}, "largest_force_left_ev_angstrom": 0.113, "quench_ps": 15.3, "structure_from_learned_potential": {"lattice_angstrom": [[10.88, 0.0, 0.0], [0.0, 10.88, 0.0], [0.0, 0.0, 31.911]], "sites_fractional": [["Si", 0.9598, 0.9579, 0.4283], ["Si", 0.2651, 0.2692, 0.4286], ["Si", 0.9692, 0.4863, 0.4245], ["Si", 0.2928, 0.7608, 0.4256], ["Si", 0.4812, 0.9824, 0.4241], ["Si", 0.7903, 0.2557, 0.4274], ["Si", 0.5838, 0.5017, 0.4482], ["Si", 0.7432, 0.7478, 0.4304], ["Si", 0.1274, 0.381, 0.3853], ["Si", 0.3694, 0.1265, 0.3847], ["Si", 0.1292, 0.8685, 0.3893], ["Si", 0.3969, 0.6124, 0.3862], ["Si", 0.629, 0.3702, 0.3888], ["Si", 0.882, 0.1135, 0.3824], ["Si", 0.624, 0.8694, 0.3825], ["Si", 0.8673, 0.6268, 0.3808], ["Si", 0.005, 0.2503, 0.3419], ["Si", 0.2448, 0.9985, 0.3427], ["Si", 0.0033, 0.7488, 0.3422], ["Si", 0.2546, 0.5048, 0.3427], ["Si", 0.501, 0.2499, 0.3433], ["Si", 0.7472, 0.9983, 0.3406], ["Si", 0.498, 0.7465, 0.3406], ["Si", 0.7458, 0.4956, 0.3412], ["Si", 0.125, 0.125, 0.2983], ["Si", 0.375, 0.375, 0.2983], ["Si", 0.125, 0.625, 0.2983], ["Si", 0.375, 0.875, 0.2983], ["Si", 0.625, 0.125, 0.2983], ["Si", 0.875, 0.375, 0.2983], ["Si", 0.625, 0.625, 0.2983], ["Si", 0.875, 0.875, 0.2983], ["Si", 0.0, 0.0, 0.2557], ["Si", 0.25, 0.25, 0.2557], ["Si", 0.0, 0.5, 0.2557], ["Si", 0.25, 0.75, 0.2557], ["Si", 0.5, 0.0, 0.2557], ["Si", 0.75, 0.25, 0.2557], ["Si", 0.5, 0.5, 0.2557], ["Si", 0.75, 0.75, 0.2557], ["Si", 0.125, 0.375, 0.2131], ["Si", 0.375, 0.125, 0.2131], ["Si", 0.125, 0.875, 0.2131], ["Si", 0.375, 0.625, 0.2131], ["Si", 0.625, 0.375, 0.2131], ["Si", 0.875, 0.125, 0.2131], ["Si", 0.625, 0.875, 0.2131], ["Si", 0.875, 0.625, 0.2131], ["Si", 0.0, 0.25, 0.1705], ["Si", 0.25, 0.0, 0.1705], ["Si", 0.0, 0.75, 0.1705], ["Si", 0.25, 0.5, 0.1705], ["Si", 0.5, 0.25, 0.1705], ["Si", 0.75, 0.0, 0.1705], ["Si", 0.5, 0.75, 0.1705], ["Si", 0.75, 0.5, 0.1705], ["Si", 0.125, 0.125, 0.1279], ["Si", 0.375, 0.375, 0.1279], ["Si", 0.125, 0.625, 0.1279], ["Si", 0.375, 0.875, 0.1279], ["Si", 0.625, 0.125, 0.1279], ["Si", 0.875, 0.375, 0.1279], ["Si", 0.625, 0.625, 0.1279], ["Si", 0.875, 0.875, 0.1279], ["Si", 0.0059, 0.9934, 0.084], ["Si", 0.2511, 0.2508, 0.0854], ["Si", 0.9947, 0.506, 0.0859], ["Si", 0.2446, 0.7552, 0.0819], ["Si", 0.4962, 0.0059, 0.0829], ["Si", 0.7458, 0.2515, 0.0834], ["Si", 0.5003, 0.4978, 0.0853], ["Si", 0.7416, 0.759, 0.0843], ["Si", 0.1239, 0.3823, 0.0463], ["Si", 0.3729, 0.1327, 0.0403], ["Si", 0.1217, 0.8747, 0.0325], ["Si", 0.3705, 0.6205, 0.0443], ["Si", 0.6216, 0.3789, 0.0384], ["Si", 0.8777, 0.1212, 0.045], ["Si", 0.6103, 0.8786, 0.0375], ["Si", 0.869, 0.6312, 0.0439], ["Si", 0.0218, 0.238, 0.007], ["Si", 0.1653, 0.013, 0.9731], ["Si", 0.9642, 0.7597, 0.9931], ["Si", 0.2559, 0.4877, 0.0012], ["Si", 0.4656, 0.2828, 0.9962], ["Si", 0.7705, 0.9817, 0.0013], ["Si", 0.4976, 0.7228, 0.9976], ["Si", 0.7261, 0.537, 0.9998], ["O", 0.059, 0.722, 0.7857], ["Ga", 0.0317, 0.5862, 0.8205], ["Zn", 0.8686, 0.4716, 0.6904], ["O", 0.5351, 0.1659, 0.5491], ["O", 0.6591, 0.5385, 0.8156], ["O", 0.5754, 0.4075, 0.7344], ["Zn", 0.1623, 0.1356, 0.7972], ["Ga", 0.2727, 0.4173, 0.8292], ["O", 0.1535, 0.2971, 0.8263], ["O", 0.4252, 0.191, 0.8708], ["O", 0.1871, 0.9204, 0.6886], ["O", 0.8641, 0.8463, 0.4361], ["O", 0.3075, 0.3619, 0.7009], ["Zn", 0.1369, 0.1051, 0.5814], ["Zn", 0.1474, 0.8203, 0.833], ["Ga", 0.885, 0.131, 0.5151], ["Ga", 0.6836, 0.1261, 0.5749], ["Zn", 0.5784, 0.2215, 0.4861], ["Zn", 0.6285, 0.2401, 0.9023], ["O", 0.2975, 0.4506, 0.8862], ["O", 0.9367, 0.0832, 0.6813], ["O", 0.7953, 0.5191, 0.957], ["O", 0.1924, 0.4704, 0.5224], ["O", 0.4274, 0.385, 0.8085], ["Ga", 0.4299, 0.7778, 0.5966], ["Ga", 0.1536, 0.5374, 0.9085], ["O", 0.7436, 0.7727, 0.7867], ["Zn", 0.5291, 0.7433, 0.5022], ["Ga", 0.6341, 0.5739, 0.6318], ["O", 0.3361, 0.134, 0.781], ["O", 0.7437, 0.3642, 0.8857], ["O", 0.5018, 0.507, 0.659], ["O", 0.9949, 0.8595, 0.8616], ["O", 0.6743, 0.8027, 0.4747], ["Ga", 0.0437, 0.5597, 0.5204], ["O", 0.907, 0.3856, 0.637], ["O", 0.799, 0.2423, 0.5626], ["Ga", 0.7557, 0.1438, 0.8241], ["O", 0.7704, 0.0136, 0.5408], ["Zn", 0.1062, 0.7508, 0.6903], ["O", 0.3588, 0.7414, 0.6497], ["Ga", 0.831, 0.3943, 0.584], ["Zn", 0.1434, 0.0481, 0.4932], ["O", 0.5902, 0.7282, 0.6111], ["Zn", 0.0399, 0.5136, 0.6175], ["Zn", 0.1753, 0.2927, 0.5184], ["O", 0.0387, 0.1744, 0.5354], ["O", 0.2852, 0.9983, 0.9439], ["Zn", 0.9049, 0.7634, 0.7635], ["O", 0.9535, 0.2824, 0.9637], ["O", 0.2525, 0.6934, 0.471], ["O", 0.2926, 0.8059, 0.7973], ["Ga", 0.8653, 0.7351, 0.6579], ["O", 0.6211, 0.392, 0.484], ["O", 0.0125, 0.3954, 0.716], ["Ga", 0.077, 0.018, 0.6604], ["Zn", 0.0092, 0.804, 0.5885], ["O", 0.3461, 0.6906, 0.5559], ["Zn", 0.9104, 0.1302, 0.9388], ["Ga", 0.6798, 0.8649, 0.5884], ["Zn", 0.2919, 0.5226, 0.574], ["O", 0.9886, 0.7125, 0.945], ["Ga", 0.4772, 0.352, 0.6837], ["O", 0.7663, 0.1812, 0.4735], ["O", 0.9301, 0.4752, 0.7954], ["Ga", 0.7935, 0.444, 0.8367], ["Ga", 0.4406, 0.8397, 0.8231], ["O", 0.5353, 0.0551, 0.4666], ["O", 0.5382, 0.7412, 0.8566], ["O", 0.8307, 0.8122, 0.6074], ["O", 0.9768, 0.0197, 0.4755], ["O", 0.1352, 0.1836, 0.6439], ["O", 0.2171, 0.2129, 0.9106], ["O", 0.6947, 0.6014, 0.4434], ["O", 0.3938, 0.8673, 0.4431], ["O", 0.5585, 0.9355, 0.9341], ["Ga", 0.4502, 0.2139, 0.8137], ["O", 0.6054, 0.1845, 0.7912], ["Ga", 0.268, 0.6639, 0.7687], ["O", 0.1381, 0.148, 0.9939], ["O", 0.1865, 0.5529, 0.9628], ["O", 0.7658, 0.6, 0.6693], ["O", 0.8175, 0.2587, 0.7283], ["O", 0.8569, 0.8648, 0.9881], ["Ga", 0.8751, 0.0882, 0.7353], ["O", 0.6852, 0.4829, 0.5857], ["O", 0.3505, 0.3801, 0.9793], ["O", 0.7145, 0.997, 0.7161], ["Ga", 0.3335, 0.9072, 0.6595], ["O", 0.0786, 0.7184, 0.5409], ["O", 0.0222, 0.6803, 0.6383], ["O", 0.2529, 0.9389, 0.5205], ["O", 0.6134, 0.6308, 0.9896], ["O", 0.8598, 0.618, 0.8553], ["O", 0.9528, 0.4928, 0.5627], ["O", 0.887, 0.3655, 0.4396], ["Zn", 0.3182, 0.516, 0.4782], ["O", 0.0445, 0.9977, 0.9406], ["Ga", 0.3554, 0.3106, 0.9156], ["O", 0.3753, 0.9413, 0.6048], ["O", 0.5781, 0.2095, 0.6922], ["Zn", 0.4099, 0.0187, 0.7471], ["Ga", 0.417, 0.2656, 0.5766], ["Zn", 0.3956, 0.6186, 0.6913], ["Ga", 0.6029, 0.0474, 0.6753], ["Ga", 0.4683, 0.8193, 0.9102], ["O", 0.1968, 0.5207, 0.7913], ["O", 0.2828, 0.1806, 0.556], ["Ga", 0.9472, 0.3199, 0.7689], ["O", 0.4928, 0.5779, 0.4853], ["O", 0.4548, 0.9767, 0.6923], ["O", 0.5024, 0.2611, 0.9451], ["O", 0.8147, 0.0239, 0.7875], ["O", 0.933, 0.8026, 0.7054], ["Zn", 0.8754, 0.4043, 0.9259], ["O", 0.4272, 0.4203, 0.5577], ["Ga", 0.6847, 0.9217, 0.768], ["O", 0.7616, 0.814, 0.8864], ["O", 0.1888, 0.1976, 0.4656], ["O", 0.1789, 0.0288, 0.8486], ["Zn", 0.9804, 0.2561, 0.6713], ["Ga", 0.3081, 0.0605, 0.8896], ["Zn", 0.6684, 0.9647, 0.4944], ["O", 0.2172, 0.6322, 0.7138], ["O", 0.42, 0.7282, 0.9539], ["Ga", 0.0857, 0.2723, 0.8792], ["O", 0.5477, 0.8722, 0.5473], ["Zn", 0.5796, 0.4728, 0.5362], ["O", 0.9609, 0.1543, 0.879], ["O", 0.0044, 0.5608, 0.4665], ["O", 0.359, 0.3611, 0.4531], ["O", 0.5244, 0.9295, 0.784], ["Ga", 0.6546, 0.2608, 0.7418], ["O", 0.122, 0.6461, 0.8659], ["O", 0.4079, 0.2627, 0.634], ["Ga", 0.917, 0.7403, 0.8945], ["O", 0.6914, 0.0933, 0.873], ["Ga", 0.6995, 0.9573, 0.9085], ["O", 0.4328, 0.6196, 0.7549], ["Ga", 0.2486, 0.31, 0.6486], ["Ga", 0.2291, 0.7737, 0.5223], ["Zn", 0.3968, 0.0157, 0.5486], ["O", 0.8276, 0.2871, 0.8115], ["Ga", 0.7028, 0.702, 0.8404], ["O", 0.0288, 0.4255, 0.8935], ["Ga", 0.0425, 0.005, 0.8821], ["Zn", 0.1768, 0.4572, 0.7274], ["O", 0.761, 0.0528, 0.9543], ["O", 0.3754, 0.9083, 0.8714], ["Ga", 0.5292, 0.5019, 0.7802], ["O", 0.2008, 0.4462, 0.6189], ["O", 0.0745, 0.9592, 0.6068], ["O", 0.6523, 0.0202, 0.6198], ["O", 0.0203, 0.1637, 0.7618]]}, "structure_after_r2scan": {"lattice_angstrom": [[10.88, 0.0, 0.0], [0.0, 10.88, 0.0], [0.0, 0.0, 31.911]], "sites_fractional": [["Si", 0.9616, 0.9596, 0.4273], ["Si", 0.2689, 0.2694, 0.4275], ["Si", 0.9747, 0.4871, 0.4242], ["Si", 0.2921, 0.7661, 0.4256], ["Si", 0.4859, 0.9837, 0.424], ["Si", 0.7941, 0.2582, 0.4267], ["Si", 0.5917, 0.4956, 0.4511], ["Si", 0.7471, 0.7449, 0.4301], ["Si", 0.1281, 0.3792, 0.3852], ["Si", 0.3741, 0.1272, 0.3845], ["Si", 0.1293, 0.8704, 0.3886], ["Si", 0.3879, 0.6179, 0.3839], ["Si", 0.63, 0.3723, 0.3893], ["Si", 0.8823, 0.1144, 0.3816], ["Si", 0.6257, 0.8683, 0.3833], ["Si", 0.871, 0.6275, 0.3818], ["Si", 0.005, 0.2506, 0.3416], ["Si", 0.2474, 0.9996, 0.3427], ["Si", 0.0036, 0.7493, 0.342], ["Si", 0.2521, 0.5029, 0.3419], ["Si", 0.5028, 0.2519, 0.3432], ["Si", 0.7469, 0.9973, 0.3408], ["Si", 0.4995, 0.7483, 0.3406], ["Si", 0.7478, 0.4977, 0.3418], ["Si", 0.125, 0.125, 0.2983], ["Si", 0.375, 0.375, 0.2983], ["Si", 0.125, 0.625, 0.2983], ["Si", 0.375, 0.875, 0.2983], ["Si", 0.625, 0.125, 0.2983], ["Si", 0.875, 0.375, 0.2983], ["Si", 0.625, 0.625, 0.2983], ["Si", 0.875, 0.875, 0.2983], ["Si", 0.0, 0.0, 0.2557], ["Si", 0.25, 0.25, 0.2557], ["Si", 0.0, 0.5, 0.2557], ["Si", 0.25, 0.75, 0.2557], ["Si", 0.5, 0.0, 0.2557], ["Si", 0.75, 0.25, 0.2557], ["Si", 0.5, 0.5, 0.2557], ["Si", 0.75, 0.75, 0.2557], ["Si", 0.125, 0.375, 0.2131], ["Si", 0.375, 0.125, 0.2131], ["Si", 0.125, 0.875, 0.2131], ["Si", 0.375, 0.625, 0.2131], ["Si", 0.625, 0.375, 0.2131], ["Si", 0.875, 0.125, 0.2131], ["Si", 0.625, 0.875, 0.2131], ["Si", 0.875, 0.625, 0.2131], ["Si", 0.0, 0.25, 0.1705], ["Si", 0.25, 0.0, 0.1705], ["Si", 0.0, 0.75, 0.1705], ["Si", 0.25, 0.5, 0.1705], ["Si", 0.5, 0.25, 0.1705], ["Si", 0.75, 0.0, 0.1705], ["Si", 0.5, 0.75, 0.1705], ["Si", 0.75, 0.5, 0.1705], ["Si", 0.125, 0.125, 0.1279], ["Si", 0.375, 0.375, 0.1279], ["Si", 0.125, 0.625, 0.1279], ["Si", 0.375, 0.875, 0.1279], ["Si", 0.625, 0.125, 0.1279], ["Si", 0.875, 0.375, 0.1279], ["Si", 0.625, 0.625, 0.1279], ["Si", 0.875, 0.875, 0.1279], ["Si", 0.0061, 0.9921, 0.0843], ["Si", 0.2524, 0.2494, 0.0856], ["Si", 0.9955, 0.5049, 0.0862], ["Si", 0.2451, 0.7538, 0.0824], ["Si", 0.4967, 0.0049, 0.0835], ["Si", 0.7466, 0.2506, 0.0839], ["Si", 0.5016, 0.4963, 0.0858], ["Si", 0.7426, 0.7576, 0.0845], ["Si", 0.1237, 0.3801, 0.0468], ["Si", 0.3735, 0.129, 0.0405], ["Si", 0.12, 0.8707, 0.0332], ["Si", 0.3719, 0.6191, 0.0454], ["Si", 0.6235, 0.3768, 0.0388], ["Si", 0.876, 0.1188, 0.0457], ["Si", 0.609, 0.8769, 0.0382], ["Si", 0.8687, 0.6275, 0.0445], ["Si", 0.0224, 0.2334, 0.0084], ["Si", 0.1618, 0.006, 0.9749], ["Si", 0.9622, 0.7587, 0.9958], ["Si", 0.2607, 0.4834, 0.0032], ["Si", 0.4691, 0.2798, 0.9979], ["Si", 0.7691, 0.979, 0.0025], ["Si", 0.5008, 0.7189, 0.999], ["Si", 0.7277, 0.533, 0.0008], ["O", 0.0554, 0.7032, 0.7903], ["Ga", 0.0263, 0.5735, 0.8269], ["Zn", 0.8752, 0.48, 0.6922], ["O", 0.5398, 0.1562, 0.5504], ["O", 0.6593, 0.5306, 0.8187], ["O", 0.5772, 0.3983, 0.7375], ["Zn", 0.1581, 0.1229, 0.7989], ["Ga", 0.2767, 0.4065, 0.8309], ["O", 0.1655, 0.2805, 0.8305], ["O", 0.42, 0.1728, 0.8714], ["O", 0.191, 0.9186, 0.6889], ["O", 0.8629, 0.8518, 0.4359], ["O", 0.3083, 0.3578, 0.702], ["Zn", 0.1321, 0.1115, 0.5822], ["Zn", 0.1487, 0.8046, 0.8377], ["Ga", 0.8921, 0.1287, 0.5124], ["Ga", 0.6934, 0.1222, 0.576], ["Zn", 0.5894, 0.2137, 0.4884], ["Zn", 0.6452, 0.2369, 0.9088], ["O", 0.3089, 0.4375, 0.888], ["O", 0.9439, 0.0748, 0.6834], ["O", 0.7905, 0.5136, 0.9566], ["O", 0.1955, 0.4697, 0.5208], ["O", 0.4317, 0.3705, 0.811], ["Ga", 0.42, 0.7599, 0.6011], ["Ga", 0.1699, 0.5282, 0.9104], ["O", 0.7479, 0.7599, 0.7882], ["Zn", 0.5414, 0.732, 0.5047], ["Ga", 0.6359, 0.5717, 0.6356], ["O", 0.3291, 0.1175, 0.7819], ["O", 0.7622, 0.3501, 0.8883], ["O", 0.5041, 0.5006, 0.6622], ["O", 0.9968, 0.8466, 0.8662], ["O", 0.6803, 0.7951, 0.4754], ["Ga", 0.045, 0.5585, 0.5206], ["O", 0.9104, 0.3888, 0.6394], ["O", 0.7996, 0.2462, 0.5648], ["Ga", 0.7375, 0.1309, 0.8223], ["O", 0.78, 0.0195, 0.5388], ["Zn", 0.1151, 0.7461, 0.6892], ["O", 0.3507, 0.7334, 0.6541], ["Ga", 0.8347, 0.3962, 0.5863], ["Zn", 0.1535, 0.0475, 0.493], ["O", 0.583, 0.7236, 0.6144], ["Zn", 0.0444, 0.5145, 0.6186], ["Zn", 0.1822, 0.2921, 0.5184], ["O", 0.042, 0.1767, 0.5342], ["O", 0.2798, 0.984, 0.9453], ["Zn", 0.9095, 0.7521, 0.764], ["O", 0.9497, 0.2763, 0.9657], ["O", 0.2555, 0.6969, 0.4709], ["O", 0.2878, 0.7916, 0.7998], ["Ga", 0.8688, 0.7392, 0.6595], ["O", 0.6247, 0.3871, 0.4871], ["O", 0.0057, 0.3891, 0.7207], ["Ga", 0.0827, 0.0165, 0.6601], ["Zn", 0.007, 0.8049, 0.588], ["O", 0.3454, 0.6839, 0.5567], ["Zn", 0.906, 0.1273, 0.9391], ["Ga", 0.674, 0.857, 0.5921], ["Zn", 0.2941, 0.5124, 0.5727], ["O", 0.9864, 0.7064, 0.9482], ["Ga", 0.4798, 0.3434, 0.6858], ["O", 0.7731, 0.1861, 0.4727], ["O", 0.9391, 0.4408, 0.808], ["Ga", 0.787, 0.4286, 0.8384], ["Ga", 0.4379, 0.8236, 0.8236], ["O", 0.5439, 0.0512, 0.4667], ["O", 0.5398, 0.7308, 0.8579], ["O", 0.8292, 0.8101, 0.608], ["O", 0.9861, 0.0206, 0.4743], ["O", 0.1321, 0.1846, 0.6443], ["O", 0.2203, 0.2014, 0.9144], ["O", 0.7, 0.5963, 0.4444], ["O", 0.3927, 0.8723, 0.4414], ["O", 0.551, 0.9326, 0.9334], ["Ga", 0.4424, 0.1983, 0.8144], ["O", 0.5885, 0.1532, 0.7884], ["Ga", 0.26, 0.6507, 0.7713], ["O", 0.1375, 0.1428, 0.9952], ["O", 0.1936, 0.5512, 0.9647], ["O", 0.7669, 0.6057, 0.6722], ["O", 0.8179, 0.2376, 0.7267], ["O", 0.8537, 0.8624, 0.9882], ["Ga", 0.875, 0.0706, 0.7362], ["O", 0.6897, 0.487, 0.5884], ["O", 0.3559, 0.3767, 0.982], ["O", 0.7192, 0.9757, 0.7154], ["Ga", 0.3384, 0.9037, 0.6613], ["O", 0.0805, 0.7172, 0.5411], ["O", 0.0243, 0.6824, 0.6383], ["O", 0.2596, 0.9364, 0.5209], ["O", 0.6191, 0.6317, 0.9907], ["O", 0.8636, 0.6126, 0.8588], ["O", 0.957, 0.492, 0.5635], ["O", 0.8898, 0.3681, 0.4386], ["Zn", 0.3181, 0.5204, 0.4751], ["O", 0.0392, 0.9944, 0.9427], ["Ga", 0.3622, 0.2928, 0.9148], ["O", 0.381, 0.9273, 0.6057], ["O", 0.582, 0.2023, 0.6943], ["Zn", 0.4158, 0.0096, 0.7484], ["Ga", 0.422, 0.2566, 0.5782], ["Zn", 0.3908, 0.6055, 0.6946], ["Ga", 0.609, 0.0419, 0.6765], ["Ga", 0.4699, 0.8075, 0.9105], ["O", 0.1969, 0.5039, 0.793], ["O", 0.2845, 0.178, 0.5573], ["Ga", 0.9352, 0.307, 0.7697], ["O", 0.495, 0.5736, 0.4849], ["O", 0.4607, 0.9709, 0.6931], ["O", 0.5064, 0.2533, 0.9464], ["O", 0.8067, 0.0111, 0.7889], ["O", 0.9425, 0.7982, 0.7075], ["Zn", 0.8908, 0.4099, 0.9284], ["O", 0.4327, 0.412, 0.5595], ["Ga", 0.6836, 0.9039, 0.7672], ["O", 0.758, 0.8104, 0.8881], ["O", 0.1993, 0.1975, 0.466], ["O", 0.1764, 0.016, 0.8511], ["Zn", 0.9689, 0.2508, 0.6729], ["Ga", 0.3068, 0.0443, 0.8912], ["Zn", 0.6693, 0.9538, 0.4976], ["O", 0.2123, 0.6211, 0.7164], ["O", 0.4234, 0.72, 0.9552], ["Ga", 0.0921, 0.2621, 0.8823], ["O", 0.5613, 0.8683, 0.5461], ["Zn", 0.5858, 0.4658, 0.5397], ["O", 0.9634, 0.1487, 0.8804], ["O", 0.0074, 0.5623, 0.4664], ["O", 0.3605, 0.3679, 0.4497], ["O", 0.5226, 0.9056, 0.7831], ["Ga", 0.6586, 0.2533, 0.7455], ["O", 0.1368, 0.6323, 0.8673], ["O", 0.4089, 0.2565, 0.6357], ["Ga", 0.9093, 0.7356, 0.8991], ["O", 0.6908, 0.092, 0.8746], ["Ga", 0.694, 0.9545, 0.9092], ["O", 0.4283, 0.6079, 0.7587], ["Ga", 0.2494, 0.3077, 0.6495], ["Ga", 0.2315, 0.7721, 0.5231], ["Zn", 0.4023, 0.0073, 0.5507], ["O", 0.7781, 0.2848, 0.8029], ["Ga", 0.7051, 0.6934, 0.8415], ["O", 0.0433, 0.4177, 0.8971], ["Ga", 0.0396, 0.9962, 0.8842], ["Zn", 0.1738, 0.4434, 0.7308], ["O", 0.7555, 0.0504, 0.9553], ["O", 0.3721, 0.8922, 0.8721], ["Ga", 0.5293, 0.492, 0.7827], ["O", 0.2039, 0.4434, 0.619], ["O", 0.0763, 0.9597, 0.6061], ["O", 0.6552, 0.0154, 0.6204], ["O", 0.0089, 0.1517, 0.7685]]}, "definitions": "The barrier for holes is the channel's valence edge less the insulator's, and that for electrons is the insulator's conduction edge less the channel's. By our own rule, the glass's valence edge passes over one filled level for every 20 anions, which in oxides usually puts it 0.2 to 0.7 eV under the highest, and with nitrogen can put it further. Its conduction edge passes over up to as many empty levels that are spread over fewer than ten atoms.", "notes_on_the_results": {"why_null": "Most of this design's stacks have no gap, so charge can cross their interfaces and pin the line-up. The mean barriers are left null, as are those of each stack with no gap."}, "run_times": ["r²SCAN and HSE06 on the channel's crystal in our DFT code (8 atoms): 26 s on 16 vCPUs (Intel Xeon).", "melt, quench and vibrations of the glass with PET-MAD, 6 runs (131 atoms): 2,308 to 2,856 s each on 4 vCPUs (AMD EPYC).", "r²SCAN relaxation of the glass in our DFT code, 6 runs (131 atoms): 234 to 1,365 s each on 16 vCPUs (AMD EPYC, Intel Xeon).", "levels of the glass in our DFT code, once with HSE06 and twice with dielectric-dependent PBE0, 6 runs (131 atoms): 646 to 1,236 s each on 16 vCPUs (Intel Xeon).", "melt and quench of the insulator on the channel with PET-MAD, 10 runs (242 atoms): 723 to 1,331 s each on 16 vCPUs (AMD EPYC, Intel Xeon).", "r²SCAN relaxation of the stack in our DFT code, 10 runs (242 atoms): 180 to 331 s each on 16 vCPUs (AMD EPYC, Intel Xeon)."]}